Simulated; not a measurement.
{"material": "In₂Se₃-up on SnSe", "family": "stacked monolayers of unlike semiconductors", "design": {"first": "SnSe", "second": "In2Se3-up"}, "what": "The band offsets of one monolayer on another. The barrier for an electron is the second sheet's conduction edge less the first's, and for a hole the first's valence edge less the second's. Where a sheet's two faces are of different elements, the one named last faces the other sheet. A polar sheet's free structure may be given either way up. No sheet's stability was tested. Structures are Cartesian, in Å.", "method": "Each free sheet is relaxed in r²SCAN+rVV10 within its structure type, after a rough relaxation in PBEsol. Its band edges against the vacuum are HSE06's, with r²SCAN's shift by spin–orbit coupling. A slightly strained common cell, relaxed in r²SCAN+rVV10, adds the dipole that joining makes. It stands for a twisted or incommensurate stack, on which the spacing and binding depend. The sheets' mixing of states and screening of each other are left out, as are excitons, and an alloy is one ordered cell. All is in VASP, without spin polarisation.", "check_against_measurements": {"summary": "No barrier for electrons was scored against a measurement in this family. Five between dichalcogenides of Mo, W or Pt were missed by 0.07 eV on average (Baranowski 2017, Li 2021, Catanzaro 2023, Zhao 2024, Zhang 2025). The one that was found for another sheet, from MoS₂ into BN, is converted from two measurements for holes that disagree (Xing 2020, Huberich 2026), and the calculation is 1.3 eV under their mean. The barrier for holes failed its check, mostly through doubtful measurements that it missed by up to 2.8 eV, as from WSe₂ into SnS₂ (Zribi 2019). It was 0.4 to 0.5 eV too small into BN from three dichalcogenides (Ulstrup 2019, Sushko 2020, Magorrian 2022), and 0.4 too large from MoSe₂ into PbI₂ (Xiao 2020). From WS₂ into GaS it is 0.97 eV, against 0.58 for stoichiometric GaS and 0.92 for a sulphur-poor film (Lu 2021). The least change below is a guess from those misses. No binding energy was checked.", "properties": {"barrier for electrons": {"bar": "unchecked", "least_change_taken_as_resolved": "0.6 eV"}}, "failed": {"barrier for holes": "an error in a change of 1.12 eV, against a bar of 0.35 and 1.07 for predicting no change, mostly through three doubtful measurements among nine"}}, "caution": "Some of these results are doubtful; see the notes after them.", "first": {"name": "SnSe", "formula": "SnSe", "structure_type": "puckered, like black phosphorus", "edges_against_the_facing_vacuum_eV": {"r2SCAN": {"valence": -4.606, "conduction": -3.235}, "HSE06": {"valence": -4.74, "conduction": -3.15}, "HSE06_with_spin_orbit_shift": {"valence": -4.735, "conduction": -3.224}}, "edges_in_this_cell's_zone": ["0.56 Å⁻¹ from Γ", "0.63 Å⁻¹ from Γ"], "gap_eV": 1.51, "least_direct_gap_eV": 1.711, "vacuum_rise_from_far_to_facing_side_eV": -0.0, "before_relaxing": {"symbols": ["Sn", "Se", "Sn", "Se"], "cell": [[4.2735, 0.0, 0.0], [0.0, 4.7138, 0.0], [0.0, 0.0, 16.7454]], "positions": [[0.0, 0.188552, 9.7454], [2.13675, 2.168348, 9.7454], [2.13675, 2.545452, 7.0], [0.0, -0.188552, 7.0]]}, "relaxed": {"symbols": ["Sn", "Se", "Sn", "Se"], "cell": [[4.174051, 0.0, 0.0], [0.0, 4.486078, 0.0], [0.0, 0.0, 16.911539]], "positions": [[0.0, 0.180593, 9.911539], [2.087026, 2.062446, 9.670984], [2.087026, 2.423632, 7.0], [0.0, 4.305485, 7.240555]]}}, "second": {"name": "In2Se3-oct", "formula": "In2Se3", "structure_type": "the polar α form, whose octahedral In is nearer the other sheet for oct, and whose tetrahedral In for tet", "edges_against_the_facing_vacuum_eV": {"r2SCAN": {"valence": -6.705, "conduction": -5.499}, "HSE06": {"valence": -6.989, "conduction": -5.432}, "HSE06_with_spin_orbit_shift": {"valence": -6.934, "conduction": -5.43}}, "edges_in_this_cell's_zone": ["Γ", "Γ"], "gap_eV": 1.504, "least_direct_gap_eV": 1.504, "vacuum_rise_from_far_to_facing_side_eV": 1.433, "before_relaxing": {"symbols": ["Se", "In", "Se", "In", "Se"], "cell": [[4.0348, 0.0, 0.0], [-2.0174, 3.494239, 0.0], [0.0, 0.0, 20.217328]], "positions": [[0.0, 0.0, 7.0], [0.0, 2.329493, 8.199109], [0.0, 2.329493, 10.819109], [2.0174, 1.164746, 12.018218], [0.0, 0.0, 13.217328]]}, "relaxed": {"symbols": ["Se", "In", "Se", "In", "Se"], "cell": [[4.032916, 0.0, 0.0], [-2.016458, 3.492607, 0.0], [0.0, 0.0, 20.744168]], "positions": [[0.0, 0.0, 7.0], [-0.0, 2.328405, 8.237844], [-0.0, 2.328405, 10.748834], [2.016458, 1.164202, 12.42927], [0.0, 0.0, 13.744168]]}}, "alignment": "type III, with the conduction edge of In₂Se₃-oct 0.03 eV below the valence edge of SnSe", "barriers_from_first_into_second_eV": {"electron": -1.544, "hole": 1.538}, "stack": {"principal_strains": [[-0.004, -0.0124], [0.0129, 0.0041]], "spacing_A": 3.272, "rigid_binding_meV_per_A2": 19.43, "rise_of_second_sheet_by_the_dipole_eV": 0.661, "before_relaxing": {"symbols": ["Sn", "Se", "Sn", "Se", "Sn", "Se", "Sn", "Se", "Sn", "Se", "Sn", "Se", "Sn", "Se", "Sn", "Se", "Sn", "Se", "Sn", "Se", "Sn", "Se", "Sn", "Se", "Sn", "Se", "Sn", "Se", "Sn", "Se", "Sn", "Se", "Sn", "Se", "Sn", "Se", "Sn", "Se", "Sn", "Se", "Sn", "Se", "Sn", "Se", "Sn", "Se", "Sn", "Se", "Sn", "Se", "Sn", "Se", "Sn", "Se", "Sn", "Se", "Se", "In", "Se", "In", "Se", "Se", "In", "Se", "In", "Se", "Se", "In", "Se", "In", "Se", "Se", "In", "Se", "In", "Se", "Se", "In", "Se", "In", "Se", "Se", "In", "Se", "In", "Se", "Se", "In", "Se", "In", "Se", "Se", "In", "Se", "In", "Se", "Se", "In", "Se", "In", "Se", "Se", "In", "Se", "In", "Se", "Se", "In", "Se", "In", "Se", "Se", "In", "Se", "In", "Se", "Se", "In", "Se", "In", "Se", "Se", "In", "Se", "In", "Se", "Se", "In", "Se", "In", "Se", "Se", "In", "Se", "In", "Se", "Se", "In", "Se", "In", "Se", "Se", "In", "Se", "In", "Se"], "cell": [[14.030674, 0.0, 0.0], [-3.558339, 18.377866, 0.0], [0.0, 0.0, 27.471707]], "positions": [[0.876202, 17.012316, 9.911539], [2.043507, 14.492596, 9.670984], [2.386727, 14.386907, 7.0], [4.795913, 15.805301, 7.240555], [5.139133, 15.699612, 9.911539], [6.306438, 13.179891, 9.670984], [6.649658, 13.074202, 7.0], [9.058844, 14.492596, 7.240555], [9.402064, 14.386907, 9.911539], [10.569369, 11.867186, 9.670984], [10.912589, 11.761497, 7.0], [-0.708898, 13.179892, 7.240555], [-0.365679, 13.074202, 9.911539], [0.801626, 10.554482, 9.670984], [1.144846, 10.448792, 7.0], [3.554033, 11.867187, 7.240555], [3.897252, 11.761498, 9.911539], [5.064558, 9.241777, 9.670984], [5.407777, 9.136088, 7.0], [7.816964, 10.554482, 7.240555], [8.160183, 10.448793, 9.911539], [9.327489, 7.929072, 9.670984], [9.670708, 7.823383, 7.0], [12.079895, 9.241778, 7.240555], [-1.607559, 9.136088, 9.911539], [-0.440254, 6.616368, 9.670984], [-0.097035, 6.510678, 7.0], [2.312152, 7.929073, 7.240555], [2.655372, 7.823384, 9.911539], [3.822677, 5.303663, 9.670984], [4.165897, 5.197974, 7.0], [6.575083, 6.616368, 7.240555], [6.918303, 6.510679, 9.911539], [8.085608, 3.990958, 9.670984], [8.428828, 3.885269, 7.0], [10.838014, 5.303663, 7.240555], [11.181234, 5.197974, 9.911539], [12.348539, 2.678254, 9.670984], [12.691759, 2.572564, 7.0], [1.070271, 3.990959, 7.240555], [1.413491, 3.885269, 9.911539], [2.580796, 1.365549, 9.670984], [2.924016, 1.25986, 7.0], [5.333202, 2.678254, 7.240555], [5.676422, 2.572565, 9.911539], [6.843727, 0.052844, 9.670984], [3.628608, 18.325021, 7.0], [9.596133, 1.365549, 7.240555], [9.939353, 1.25986, 9.911539], [7.548319, 17.118005, 9.670984], [7.891539, 17.012316, 7.0], [13.859064, 0.052845, 7.240555], [-3.386729, 18.325021, 9.911539], [-2.219424, 15.805301, 9.670984], [-1.876204, 15.699611, 7.0], [0.532982, 17.118006, 7.240555], [10.827375, 2.211985, 20.471707], [8.488929, 2.211985, 19.233863], [8.488929, 2.211985, 16.722873], [9.652523, 4.25397, 15.042437], [10.827375, 2.211985, 13.727539], [7.325337, 0.17, 20.471707], [4.986891, 0.17, 19.233863], [4.986891, 0.17, 16.722873], [6.150484, 2.211985, 15.042437], [7.325337, 0.17, 13.727539], [10.816115, 6.295955, 20.471707], [8.477669, 6.295955, 19.233863], [8.477669, 6.295955, 16.722873], [9.641263, 8.33794, 15.042437], [10.816115, 6.295955, 13.727539], [7.314077, 4.25397, 20.471707], [4.975631, 4.25397, 19.233863], [4.975631, 4.25397, 16.722873], [6.139224, 6.295955, 15.042437], [7.314077, 4.25397, 13.727539], [3.812038, 2.211985, 20.471707], [1.473592, 2.211985, 19.233863], [1.473592, 2.211985, 16.722873], [2.637186, 4.25397, 15.042437], [3.812038, 2.211985, 13.727539], [0.31, 0.17, 20.471707], [12.002228, 0.17, 19.233863], [12.002228, 0.17, 16.722873], [13.165821, 2.211985, 15.042437], [0.31, 0.17, 13.727539], [10.804855, 10.379925, 20.471707], [8.466409, 10.379925, 19.233863], [8.466409, 10.379925, 16.722873], [9.630003, 12.42191, 15.042437], [10.804855, 10.379925, 13.727539], [7.302817, 8.33794, 20.471707], [4.964371, 8.33794, 19.233863], [4.964371, 8.33794, 16.722873], [6.127964, 10.379925, 15.042437], [7.302817, 8.33794, 13.727539], [3.800778, 6.295955, 20.471707], [1.462332, 6.295955, 19.233863], [1.462332, 6.295955, 16.722873], [2.625926, 8.33794, 15.042437], [3.800778, 6.295955, 13.727539], [0.29874, 4.25397, 20.471707], [11.990968, 4.25397, 19.233863], [11.990968, 4.25397, 16.722873], [-0.876113, 6.295955, 15.042437], [0.29874, 4.25397, 13.727539], [10.793595, 14.463896, 20.471707], [8.455149, 14.463896, 19.233863], [8.455149, 14.463896, 16.722873], [9.618743, 16.505881, 15.042437], [10.793595, 14.463896, 13.727539], [7.291557, 12.42191, 20.471707], [4.953111, 12.42191, 19.233863], [4.953111, 12.42191, 16.722873], [6.116704, 14.463896, 15.042437], [7.291557, 12.42191, 13.727539], [3.789518, 10.379925, 20.471707], [1.451072, 10.379925, 19.233863], [1.451072, 10.379925, 16.722873], [2.614666, 12.42191, 15.042437], [3.789518, 10.379925, 13.727539], [0.28748, 8.33794, 20.471707], [11.979708, 8.33794, 19.233863], [11.979708, 8.33794, 16.722873], [-0.887373, 10.379925, 15.042437], [0.28748, 8.33794, 13.727539], [7.280297, 16.505881, 20.471707], [4.941851, 16.505881, 19.233863], [4.941851, 16.505881, 16.722873], [9.663783, 0.17, 15.042437], [7.280297, 16.505881, 13.727539], [3.778258, 14.463896, 20.471707], [1.439812, 14.463896, 19.233863], [1.439812, 14.463896, 16.722873], [2.603406, 16.505881, 15.042437], [3.778258, 14.463896, 13.727539], [0.27622, 12.42191, 20.471707], [-2.062226, 12.42191, 19.233863], [-2.062226, 12.42191, 16.722873], [-0.898633, 14.463896, 15.042437], [0.27622, 12.42191, 13.727539], [0.26496, 16.505881, 20.471707], [-2.073486, 16.505881, 19.233863], [-2.073486, 16.505881, 16.722873], [2.648446, 0.17, 15.042437], [0.26496, 16.505881, 13.727539]]}, "relaxed": {"symbols": ["Sn", "Se", "Sn", "Se", "Sn", "Se", "Sn", "Se", "Sn", "Se", "Sn", "Se", "Sn", "Se", "Sn", "Se", "Sn", "Se", "Sn", "Se", "Sn", "Se", "Sn", "Se", "Sn", "Se", "Sn", "Se", "Sn", "Se", "Sn", "Se", "Sn", "Se", "Sn", "Se", "Sn", "Se", "Sn", "Se", "Sn", "Se", "Sn", "Se", "Sn", "Se", "Sn", "Se", "Sn", "Se", "Sn", "Se", "Sn", "Se", "Sn", "Se", "Se", "In", "Se", "In", "Se", "Se", "In", "Se", "In", "Se", "Se", "In", "Se", "In", "Se", "Se", "In", "Se", "In", "Se", "Se", "In", "Se", "In", "Se", "Se", "In", "Se", "In", "Se", "Se", "In", "Se", "In", "Se", "Se", "In", "Se", "In", "Se", "Se", "In", "Se", "In", "Se", "Se", "In", "Se", "In", "Se", "Se", "In", "Se", "In", "Se", "Se", "In", "Se", "In", "Se", "Se", "In", "Se", "In", "Se", "Se", "In", "Se", "In", "Se", "Se", "In", "Se", "In", "Se", "Se", "In", "Se", "In", "Se", "Se", "In", "Se", "In", "Se", "Se", "In", "Se", "In", "Se"], "cell": [[14.030674, 0.0, 0.0], [-3.558339, 18.377866, 0.0], [0.0, 0.0, 26.953088]], "positions": [[0.84817, 17.051719, 9.899849], [2.040069, 14.49318, 9.762897], [2.373873, 14.405832, 7.070971], [4.801195, 15.792739, 7.291921], [5.141361, 15.733154, 9.987875], [6.314509, 13.183472, 9.72669], [6.642568, 13.097737, 7.043807], [9.07207, 14.482656, 7.278856], [9.383408, 14.403721, 9.990079], [10.590934, 11.866182, 9.742686], [10.898447, 11.782654, 7.049915], [-0.698244, 13.169826, 7.228631], [-0.406121, 13.103759, 9.948029], [0.815205, 10.552946, 9.760105], [1.128559, 10.466273, 7.068744], [3.5589, 11.856084, 7.266474], [3.876757, 11.791413, 9.973304], [5.078665, 9.235106, 9.750465], [5.394388, 9.152618, 7.064036], [7.818273, 10.550766, 7.308562], [8.157425, 10.458138, 10.007884], [9.344402, 7.904145, 9.760104], [9.653773, 7.836916, 7.064298], [12.080614, 9.234479, 7.300383], [-1.610467, 9.13821, 9.999985], [-0.424087, 6.579789, 9.75864], [-0.113863, 6.523106, 7.061554], [2.319325, 7.916609, 7.302078], [2.649941, 7.832351, 10.001093], [3.845525, 5.279456, 9.705911], [4.158545, 5.21159, 7.030069], [6.587802, 6.606697, 7.295019], [6.907726, 6.509643, 9.99578], [8.129557, 3.969607, 9.692216], [8.418983, 3.896076, 7.013223], [10.848346, 5.297771, 7.232631], [11.167587, 5.192157, 9.939166], [12.383547, 2.640146, 9.74545], [12.670752, 2.57951, 7.043167], [1.071377, 3.981194, 7.222532], [1.405974, 3.900139, 9.922097], [2.583769, 1.333473, 9.74362], [2.9084, 1.270681, 7.051316], [5.340099, 2.664285, 7.285053], [5.686843, 2.595522, 9.975712], [6.859751, 0.04287, 9.673334], [3.626132, 18.340049, 7.003068], [9.613041, 1.355774, 7.257851], [9.920932, 1.267044, 9.964652], [7.591924, 17.11633, 9.681979], [7.881992, 17.024012, 7.0], [13.873734, 0.04288, 7.157538], [-3.437246, 18.343, 9.878537], [-2.196939, 15.804212, 9.759714], [-1.899294, 15.712252, 7.056706], [0.533907, 17.102041, 7.190921], [10.829357, 2.210542, 19.947877], [8.485814, 2.217593, 18.734531], [8.488688, 2.21248, 16.213136], [9.648338, 4.258721, 14.559975], [10.827118, 2.220542, 13.242764], [7.32663, 0.172079, 19.945433], [4.977166, 0.171305, 18.737972], [4.995197, 0.164583, 16.214828], [6.148925, 2.214138, 14.558812], [7.328393, 0.173653, 13.244097], [10.815396, 6.299408, 19.953088], [8.475989, 6.298242, 18.732684], [8.480867, 6.299277, 16.20947], [9.639074, 8.348437, 14.542917], [10.807461, 6.308593, 13.233526], [7.318016, 4.254663, 19.946943], [4.970674, 4.258385, 18.735381], [4.976728, 4.258466, 16.213056], [6.142246, 6.30482, 14.546356], [7.303824, 4.260101, 13.237243], [3.815784, 2.213852, 19.948992], [1.468246, 2.220293, 18.738562], [1.47253, 2.215271, 16.216945], [2.638967, 4.253867, 14.55587], [3.807521, 2.215731, 13.233699], [0.308889, 0.173976, 19.947431], [11.994447, 0.170352, 18.735021], [12.004487, 0.164744, 16.210514], [13.165506, 2.221836, 14.568165], [0.317712, 0.170249, 13.256651], [10.805965, 10.380177, 19.949964], [8.463272, 10.377302, 18.733335], [8.468027, 10.37397, 16.211502], [9.629743, 12.411764, 14.542748], [10.798865, 10.38134, 13.221435], [7.310572, 8.335397, 19.949842], [4.962652, 8.339145, 18.738834], [4.970256, 8.340412, 16.215048], [6.134688, 10.377418, 14.541201], [7.298646, 8.345269, 13.216357], [3.803946, 6.295438, 19.950522], [1.46081, 6.29928, 18.735295], [1.46083, 6.292038, 16.212394], [2.627701, 8.328543, 14.560412], [3.794864, 6.301242, 13.234276], [0.299757, 4.259743, 19.950139], [11.982999, 4.260311, 18.738403], [11.990235, 4.261528, 16.216327], [-0.875753, 6.313949, 14.543679], [0.286634, 4.264377, 13.240621], [10.794763, 14.456129, 19.951708], [8.450782, 14.463628, 18.736562], [8.458469, 14.452608, 16.214048], [9.622122, 16.487185, 14.557631], [10.799707, 14.454671, 13.230334], [7.293014, 12.418177, 19.944121], [4.945462, 12.42096, 18.735373], [4.958958, 12.41628, 16.211927], [6.116387, 14.453347, 14.548167], [7.29291, 12.419658, 13.226179], [3.791865, 10.378754, 19.948962], [1.448151, 10.376839, 18.732181], [1.450755, 10.374505, 16.210073], [2.629656, 12.410639, 14.557959], [3.784764, 10.365809, 13.2335], [0.296169, 8.335579, 19.952038], [11.978541, 8.3408, 18.742093], [11.978809, 8.333151, 16.218204], [-0.890433, 10.364713, 14.549365], [0.286262, 8.346998, 13.218107], [7.280358, 16.50286, 19.946316], [4.930677, 16.504402, 18.740336], [4.947111, 16.499656, 16.216704], [9.668046, 0.165447, 14.558193], [7.276656, 16.498883, 13.241094], [3.780797, 14.457544, 19.952441], [1.43377, 14.464988, 18.736975], [1.448037, 14.461663, 16.214734], [2.623797, 16.493685, 14.547897], [3.780367, 14.446033, 13.22135], [0.277825, 12.417501, 19.94415], [-2.068722, 12.420965, 18.734472], [-2.064542, 12.411499, 16.209784], [-0.896969, 14.446268, 14.567738], [0.286138, 12.41189, 13.244213], [0.263593, 16.506115, 19.948836], [-2.085652, 16.506491, 18.739644], [-2.071719, 16.50551, 16.21531], [2.665985, 0.174163, 14.566383], [0.265285, 16.490018, 13.25126]]}}, "notes_on_the_results": {"known_limit": "In In₂Se₃'s name, up and down say only which of its faces meets the other sheet: the one nearer its octahedral In for up, and the one nearer its tetrahedral In for down. So one word means opposite directions of polarisation in the first sheet and in the second, and a stack of one of each has both sheets polarised the same way. In₂Se₃-oct is another name for In₂Se₃-up, and In₂Se₃-tet for In₂Se₃-down.", "warnings": ["Whatever its alignment is said to be, the junction has next to no gap, by HSE06's or r²SCAN's edges or at the k-points of the strained stack. Electrons can then cross between the sheets, which the stack's coarse k-mesh counts badly, so the dipole, the barriers and the type of alignment are unreliable."]}, "run_times": ["r²SCAN+rVV10 relaxation of a free sheet in VASP, on 8×8 k-points, 2 runs (4 to 5 atoms): 721 to 1,652 s each on 16 vCPUs (AMD EPYC).", "r²SCAN and HSE06 bands of a free sheet in VASP, on 12×10 k-points (4 atoms): 305 s on 16 vCPUs (AMD EPYC).", "r²SCAN bands of a free sheet with spin–orbit coupling in VASP, on 36×30 k-points (4 atoms): 1,364 s on 16 vCPUs (AMD EPYC).", "r²SCAN and HSE06 bands of a free sheet in VASP, on 12×12 k-points (5 atoms): 525 s on 16 vCPUs (Intel Xeon).", "r²SCAN bands of a free sheet with spin–orbit coupling in VASP, on 24×24 k-points (5 atoms): 746 s on 16 vCPUs (AMD EPYC).", "r²SCAN+rVV10 search for the stack's spacing in VASP, on 2×2 k-points (146 atoms): 13,239 s on 60 vCPUs (Intel Xeon).", "r²SCAN+rVV10 relaxation of the stack in VASP, on 2×2 k-points, 4 runs (146 atoms): 3,770 to 6,217 s each on 60 vCPUs (Intel Xeon).", "r²SCAN+rVV10 energy and dipole of the stack in VASP, on 2×2 k-points (146 atoms): 3,745 s on 60 vCPUs (Intel Xeon).", "r²SCAN+rVV10 energy and dipole of the stack's lower sheet in VASP, on 2×2 k-points (56 atoms): 1,436 s on 60 vCPUs (AMD EPYC).", "r²SCAN+rVV10 energy and dipole of the stack's upper sheet in VASP, on 2×2 k-points (90 atoms): 2,254 s on 60 vCPUs (AMD EPYC)."]}